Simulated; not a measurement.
{"formula": "GaCrRuO6", "space_group": "P4_2nm", "property": "Mössbauer parameters", "of": {"nucleus": "99Ru"}, "method": {"name": "r²SCAN", "program": "dft", "known_error": "In our tests its isomer shifts missed 11 measured ones by 0.06 mm/s on average, of a range of 1.9."}, "notes": ["The parameters are for atoms at rest. Velocities are for the γ ray of 89.4 keV. They are calculated without the U, on the structure and in the magnetic order that r²SCAN+U gave. The coupling is eQVzz, for the excited level's tabulated quadrupole moment Q of +231 mb (Stone, IAEA, INDC(NDS)-0833, 2021).", "The hyperfine field rests on the calculated magnetic order, leaves out its orbital and dipolar parts, which can be as large, and isn't given as a value. In our tests on two oxides, with parallel spins, it was 0.9 and 2.9 times the measured one.", "The isomer shift is against Ru metal, from the density at the nucleus by a straight line that is fitted to the measured shifts of 11 sites. Four of those are complex ions, which we calculated in salts of our own choice. We haven't compared this nucleus's calculated couplings with measured ones.", "The gradients are those of the magnetic state, whose order, uneven filling of the orbitals or slight distortion can give a site a gradient or an asymmetry that the structure's symmetry forbids.", "The gradient at Ru depends on how its open d shell is filled, which spin–orbit coupling, left out here, can change. In our tests on four salts of Fe with nearly degenerate d orbitals, the splittings were mostly 1.6 to 3 times too large.", "The remaining notes are on the crystal's structure and ground state.", "r²SCAN+U can choose the wrong magnetic order, or give one to a crystal that really has none."], "caution": "The crystal's structure or ground state is in some doubt; see the notes after the results.", "values": {"sites": {"Ru": {"isomer_shift_mm_per_s": 0.1, "quadrupole_coupling_mm_per_s": -0.27, "Vzz_1e21_V_per_m2": -3.42, "asymmetry": 0.73, "Vzz_axis": "at right angles to c (towards a neighbouring O)", "contact_hyperfine_field_T": null}}}, "structure": {"cell": {"a": 4.501, "c": 8.895}, "sites": [["Ga", "2a", 0, 0, 0], ["Cr", "2a", 0, 0, 0.3296], ["Ru", "2a", 0, 0, 0.6643], ["O", "4c", 0.1936, 0.1936, 0.4983], ["O", "4c", 0.2014, 0.2014, 0.8298], ["O", "4c", 0.1962, 0.1962, 0.1686]], "relaxed_in": "r²SCAN+U (U = 1 eV on Cr)", "starting_structure": "a calculated one from the Alexandria database"}, "ground_state": {"method": "r²SCAN+U", "program": "dft", "energy_above_hull_meV_per_atom": 26, "magnetic_order": "antiferromagnetic"}, "notes_on_the_results": {"notes": ["At Ru the calculation gives a contact hyperfine field of size 41.4 T.", "By Löwdin's projections, Ru's d orbitals hold 5.91 electrons, and dxy + dx²−y² − (dxz + dyz)/2 − dz² is −0.10, with z along the axis of Vzz. These counts move charge from anions to cations, so they compare only between sites with like neighbours, and to about 0.03 electron. A positive imbalance makes Vzz more positive, but uneven p orbitals, which aren't counted, often outweigh it.", "The remaining notes are on the crystal's structure and ground state.", "The electrons with a U may settle in several states, and this is the lowest that a search found in this cell.", "The crystal has moments on Ru, which has no U, and in our tests on such compounds the gap in r²SCAN+U was typically a third of HSE06's.", "The ground state leaves out spin–orbit coupling, which is strong on Ru, and can change or remove the moments, and with them the order and any gap."]}, "run_times": {"this_property": ["r²SCAN single point (36 atoms, 32 k-points, spin-polarised): 93 s on 4 vCPUs (AMD EPYC).", "r²SCAN single point, 2 runs (36 atoms, 147 k-points, spin-polarised): 50 to 59 s each on 16 vCPUs (AMD EPYC).", "r²SCAN single point with electric field gradients (36 atoms, 147 k-points, spin-polarised): 48 s on 16 vCPUs (AMD EPYC).", "Together these used 48 vCPU-minutes."]}}